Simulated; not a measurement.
{"material": "amorphous Al₄₈Si₃₈Hf₁₄ oxide", "family": "optical oxide films and glasses", "design": {"base": "Al", "second": "Si", "second_percent": 38, "third": "Hf", "third_percent": 14, "fourth": null, "fourth_percent": 0}, "nominal_atomic_percent": {"Al": 17.39, "Hf": 5.07, "O": 63.77, "Si": 13.77}, "method": "One cell of this glass, which learned potentials quenched from the melt and DFT then relaxed. One cell's values scatter about the glass's. Springs kept the hot anions from pairing. So fast a quench leaves more disorder than a real glass has, and the composition may really crystallise or unmix. VASP then calculated the cells in r²SCAN+rVV10 at one k-point, without spin. A cell counts as relaxed if no force is over 0.15 eV/Å. A learned potential proposes how the ions follow a strain or a field, and directions in which it slides are pinned. That can leave one cell's modulus a fifth too high. The moduli are Voigt's averages, an upper bound. Neighbours are counted within 1.32 times the cation's usual distance to its three nearest anions, and their means are over the cations. The mean bond length averages each kind of bond's median. The formation energy is from the elements' crystals and molecules, whose runs had their own cutoff and k-meshes, with no correction. The electrons' responses are plain r²SCAN's. The spectrum is of independent electrons on a finer mesh, with the empty bands raised by HSE06's shift. Tauc's line is fitted where α is 30,000 to 200,000 per cm, and no gap is given where it ends well below the cells' lowest transitions. The index is at 633 nm, from ε∞ in a finite field, with that spectrum's dispersion.", "check_against_measurements": {"summary": "Against measurements on dense films and bulk glasses of oxides and oxynitrides, this method's mean error, and its root-mean-square error in a change, were: density 1% low and 5% (45 cases); Young's modulus 18% low and 21% (29 cases); index 1% high and 3% (34 cases); dielectric constant κ 3% low and 37% (76 cases); Tauc gap 13% low and 23% (31 cases, and 1 with no value). Over amorphous materials of all sorts, they were 1% high and 2% for 50 bond lengths, and 1% high and 13% for 53 coordination numbers. No formation energy or thermal conductivity was compared.", "properties": {"density": {"bar": "met", "least_change_taken_as_resolved": "12%"}, "Young's modulus": {"bar": "missed, with an error in a change of 21% (23% among films), against a bar of 11% and 64% for predicting no change", "least_change_taken_as_resolved": "26%"}, "refractive index": {"bar": "missed, with an error in a change of 4.1% among films, against a bar of 3.5% and 19% for predicting no change", "least_change_taken_as_resolved": "7%"}, "dielectric constant κ": {"bar": "missed, with an error in a change of 37% (45% among films), against a bar of 15% and 90% for predicting no change", "least_change_taken_as_resolved": "57%"}, "Tauc gap": {"bar": "missed, with an error in a change of 23%, against a bar of 9% and 39% for predicting no change", "least_change_taken_as_resolved": "26%"}, "mean bond length": {"bar": "missed, with an error in a change of 2.7% among films, against a bar of 2% and 22% for predicting no change", "least_change_taken_as_resolved": "4%"}, "mean coordination number": {"bar": "missed, with an error in a change of 13% (15% among films), against a bar of 10% and 69% for predicting no change", "least_change_taken_as_resolved": "17%"}}}, "atoms_in_the_cell": {"Al": 18, "Hf": 5, "O": 65, "Si": 14}, "density_g_per_cm3": 3.614, "youngs_modulus_gpa": 100.533, "mean_coordination": 4.459, "mean_bond_length_angstrom": 1.79, "formation_energy_ev_per_atom": -3.167, "bulk_modulus_gpa": 70.102, "shear_modulus_gpa": 39.863, "failures": [], "structure_from_the_learned_potential": {"cubic_cell_side_angstrom": 10.909, "positions_angstrom": {"Al": [[5.981, 1.321, 7.5], [7.384, 10.686, 1.03], [0.86, 6.317, 3.51], [9.079, 6.566, 3.497], [8.985, 10.733, 7.034], [10.021, 6.677, 8.348], [8.092, 4.843, 10.194], [4.033, 6.605, 3.18], [4.258, 1.29, 10.311], [3.06, 10.861, 6.531], [2.346, 10.309, 9.763], [5.278, 6.105, 0.667], [1.454, 2.483, 10.817], [10.212, 2.782, 6.393], [0.359, 0.187, 1.815], [5.312, 9.368, 7.012], [6.742, 4.772, 2.299], [1.549, 8.504, 7.868]], "Hf": [[6.617, 6.65, 5.827], [4.965, 4.085, 8.496], [3.69, 6.956, 9.155], [3.362, 5.784, 6.072], [7.472, 9.525, 4.263]], "O": [[4.731, 5.31, 10.031], [0.457, 5.608, 8.053], [9.183, 9.475, 5.655], [8.083, 9.459, 2.206], [6.272, 3.18, 2.638], [3.559, 5.914, 1.477], [0.743, 8.659, 6.303], [10.507, 0.793, 3.312], [5.665, 6.164, 2.452], [7.368, 0.338, 7.315], [7.009, 4.323, 8.811], [4.796, 0.133, 7.009], [2.538, 8.449, 9.628], [10.508, 7.448, 4.302], [0.055, 1.693, 0.686], [0.694, 10.231, 10.428], [1.066, 6.184, 1.807], [3.02, 10.733, 4.53], [9.03, 3.424, 10.557], [9.264, 7.15, 1.895], [0.033, 8.162, 8.881], [2.219, 10.177, 7.935], [10.741, 9.443, 1.99], [4.892, 6.371, 4.846], [6.192, 0.544, 1.978], [2.516, 1.227, 10.174], [0.988, 3.368, 9.399], [6.916, 5.194, 0.582], [7.683, 5.07, 6.268], [3.385, 3.882, 5.654], [4.188, 10.385, 10.285], [2.671, 7.169, 7.422], [9.286, 8.974, 10.802], [7.753, 7.424, 4.296], [8.131, 4.981, 3.378], [3.876, 9.011, 5.956], [3.658, 8.329, 3.247], [1.891, 2.198, 4.196], [2.582, 1.592, 6.643], [8.038, 0.528, 4.343], [9.333, 3.049, 2.135], [5.139, 8.604, 8.601], [2.441, 6.165, 4.243], [10.007, 1.016, 6.056], [9.719, 10.382, 8.529], [2.035, 5.765, 10.201], [4.802, 2.296, 0.653], [8.982, 3.146, 7.496], [5.569, 9.845, 4.163], [0.825, 3.496, 6.199], [6.679, 9.86, 10.573], [6.25, 2.988, 6.918], [4.209, 1.696, 3.169], [8.577, 0.939, 0.626], [2.001, 3.754, 0.985], [5.035, 2.04, 8.9], [10.471, 5.088, 3.718], [8.87, 6.151, 9.457], [9.44, 7.154, 6.749], [6.654, 8.589, 6.262], [5.115, 5.877, 7.331], [9.411, 2.855, 4.672], [2.974, 4.704, 8.135], [2.06, 0.474, 2.113], [4.972, 7.744, 10.87]], "Si": [[2.188, 2.792, 5.69], [9.405, 2.288, 0.682], [1.488, 4.778, 8.913], [5.414, 1.933, 2.105], [10.358, 9.497, 9.696], [7.587, 3.872, 7.323], [9.502, 1.134, 4.447], [2.108, 5.35, 0.934], [10.233, 8.179, 5.791], [5.323, 9.182, 10.164], [2.756, 1.09, 3.402], [9.402, 3.927, 3.427], [4.035, 9.392, 4.353], [9.435, 8.684, 1.491]]}}, "structure_relaxed_by_dft": {"cubic_cell_side_angstrom": 10.891, "positions_angstrom": {"Al": [[5.976, 1.324, 7.482], [7.371, 10.655, 1.036], [0.853, 6.314, 3.497], [9.055, 6.552, 3.5], [8.979, 10.72, 7.025], [10.006, 6.674, 8.343], [8.076, 4.837, 10.176], [4.016, 6.59, 3.175], [4.263, 1.288, 10.301], [3.043, 10.843, 6.523], [2.35, 10.289, 9.761], [5.266, 6.077, 0.667], [1.447, 2.469, 10.789], [10.213, 2.782, 6.381], [0.366, 0.171, 1.795], [5.297, 9.364, 6.998], [6.732, 4.757, 2.306], [1.56, 8.494, 7.863]], "Hf": [[6.604, 6.652, 5.83], [4.958, 4.076, 8.463], [3.691, 6.935, 9.142], [3.356, 5.782, 6.056], [7.441, 9.513, 4.268]], "O": [[4.721, 5.286, 10.013], [0.447, 5.601, 8.028], [9.169, 9.467, 5.642], [8.071, 9.439, 2.214], [6.277, 3.162, 2.652], [3.546, 5.904, 1.465], [0.748, 8.654, 6.299], [10.489, 0.781, 3.292], [5.646, 6.138, 2.454], [7.361, 0.343, 7.297], [7.004, 4.331, 8.79], [4.783, 0.148, 6.99], [2.545, 8.435, 9.616], [10.487, 7.431, 4.304], [0.054, 1.684, 0.679], [0.699, 10.212, 10.438], [1.05, 6.188, 1.791], [2.991, 10.718, 4.525], [9.011, 3.413, 10.526], [9.236, 7.122, 1.89], [0.045, 8.149, 8.873], [2.216, 10.169, 7.935], [10.727, 9.409, 1.998], [4.883, 6.394, 4.836], [6.167, 0.529, 1.966], [2.522, 1.223, 10.159], [0.985, 3.349, 9.364], [6.905, 5.175, 0.586], [7.679, 5.069, 6.252], [3.413, 3.873, 5.651], [4.195, 10.366, 10.267], [2.665, 7.152, 7.414], [9.269, 8.959, 10.788], [7.735, 7.417, 4.29], [8.117, 4.97, 3.383], [3.854, 9.007, 5.954], [3.608, 8.309, 3.239], [1.882, 2.216, 4.178], [2.558, 1.59, 6.632], [8.015, 0.533, 4.339], [9.317, 3.045, 2.125], [5.135, 8.593, 8.581], [2.436, 6.138, 4.228], [10.007, 1.012, 6.045], [9.716, 10.37, 8.52], [2.026, 5.75, 10.172], [4.78, 2.301, 0.669], [8.978, 3.139, 7.484], [5.535, 9.824, 4.132], [0.836, 3.522, 6.181], [6.685, 9.82, 10.559], [6.242, 2.989, 6.898], [4.207, 1.694, 3.191], [8.556, 0.93, 0.625], [1.985, 3.746, 0.973], [5.05, 2.035, 8.892], [10.465, 5.078, 3.706], [8.868, 6.156, 9.47], [9.416, 7.156, 6.75], [6.641, 8.6, 6.241], [5.108, 5.873, 7.314], [9.409, 2.849, 4.665], [2.973, 4.7, 8.115], [2.063, 0.479, 2.099], [4.968, 7.717, 10.85]], "Si": [[2.195, 2.799, 5.676], [9.387, 2.279, 0.675], [1.481, 4.765, 8.881], [5.403, 1.925, 2.117], [10.347, 9.483, 9.688], [7.585, 3.869, 7.305], [9.49, 1.126, 4.435], [2.093, 5.345, 0.924], [10.217, 8.175, 5.786], [5.324, 9.155, 10.144], [2.746, 1.093, 3.398], [9.393, 3.919, 3.419], [4.003, 9.373, 4.342], [9.415, 8.66, 1.495]]}}, "run_times": ["melt and quench on the learned potential PET-MAD-S 1.6 (with VASP's single points, to correct its pressure), 6 runs (97 to 102 atoms): 6,013 to 6,856 s each on 4 vCPUs (AMD EPYC, Intel Xeon).", "r²SCAN+rVV10 relaxation in VASP, 6 runs (97 to 102 atoms): 296 to 673 s each on 16 vCPUs (AMD EPYC).", "r²SCAN response to a field in VASP, 4 runs (97 to 102 atoms): 467 to 1,980 s each on 16 vCPUs (AMD EPYC, Intel Xeon).", "r²SCAN+rVV10 force constants in VASP, 4 runs (97 to 102 atoms): 473 to 742 s each on 16 vCPUs (AMD EPYC).", "r²SCAN+rVV10 elastic constants in VASP, 6 runs (97 to 102 atoms): 799 to 1,421 s each on 16 vCPUs (AMD EPYC, Intel Xeon).", "HSE06 levels in VASP, 4 runs (97 to 102 atoms): 119 to 290 s each on 16 vCPUs (AMD EPYC).", "r²SCAN optical spectrum in VASP, 4 runs (97 to 102 atoms): 565 to 757 s each on 16 vCPUs (AMD EPYC)."]}